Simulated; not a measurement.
{"material": "bilayer Bi₂Te₃", "family": "van der Waals bilayers", "design": {"layer": "Bi2Te3"}, "joint": "bilayer Bi₂Te₃", "method": "Two layers in vacuum, at 0 K, with their atoms and lattice relaxed in r²SCAN+rVV10 (PAW, 500 eV, and 700 eV for the lattice). They are also pressed up to 1.2 Å closer and relaxed again, and the lower minimum is kept. Stiffnesses are those between the layers' centres of mass, with each plane of atoms free to move as a whole, and that for shear is the mean of two directions. The parted layers keep the joint's lattice. Where a crystal has two unlike gaps that alternate, only one is calculated. Band gaps are found on a k-mesh, where any spin–orbit shift is r²SCAN's, and any shift to HSE06 is interpolated from a mesh that may be coarser. Energies and forces have no spin–orbit coupling or dipole correction. No other stacking, magnetic order or charge-density wave is sought.", "check_against_measurements": {"summary": "Against the shear modes of few-layer graphene, hBN and 18 stacks of chalcogenides, measured by Raman scattering or pump and probe, the mean shear stiffness was 38% off in a change between two of them, and it met the check's bar only without Bi₂Te₃ (Zhao et al., 2014), which had been set aside beforehand. It was too low in every case, and by 26 to 62% in the tellurides, among them MnBi₂Te₄ (Bartram et al., 2022), the only magnet or ternary, and one crystal's softer direction was threefold off (Froehlicher et al., 2017). Against breathing modes the normal stiffness was too low in 17 of 20 crystals, and most of its error is from Bi₂Te₃ and MnBi₂Te₄, whose measurements others contradict. The gap was 0.15 Å wider on average than 26 bulk crystals' (Crystallography Open Database), or 0.08 Å without the four whose outermost atoms are pnictogens. The work of separation missed its bar, and at 0.19 J/m² off in a change did no better than predicting none.", "properties": {"shear stiffness": {"bar": "met", "least_change_taken_as_resolved": "40%"}, "normal stiffness": {"bar": "missed, with an error in a change of 76% on all 20 crystals, against a bar of 28%, and 104% for predicting no change", "least_change_taken_as_resolved": "80%"}, "gap between the layers": {"bar": "missed, with an error in a change of 0.33 Å, against a bar of 0.15, and 0.64 for predicting no change", "least_change_taken_as_resolved": "0.35 Å"}}, "failed": {"work of separation": "an error in a change of 0.19 J/m², against a bar of 0.10 and 0.19 for predicting no change"}}, "start": "The layers began as they lie in a measured crystal (the Crystallography Open Database's entry 9012064; Feutelais et al., Materials Research Bulletin, 1993). Their gap began at 2.62 Å. Once relaxed, they were pressed 1.2 Å closer and relaxed again, which led to the same energy, within 0.002 J/m².", "spins": "The calculation has no spin polarisation.", "k_mesh": [14, 14], "values": {"normal_stiffness_GPa_per_nm": 33.1, "breathing_mode_per_cm": 15.2, "breathing_mode_share_of_rigid_motion": 0.99, "shear_stiffness_GPa_per_nm": 17.2, "shear_modes_per_cm": [11.0, 11.0], "gap_between_outermost_nuclei_angstrom": 2.989, "nearest_atoms": "Te–Te", "nearest_distance_angstrom": 3.92, "work_of_separation_J_per_m2": 0.3, "rigid_pull_angstrom_and_J_per_m2": [[-0.3725, 0.0338], [-0.1925, 0.0079], [-0.0125, 0.0], [0.1675, 0.0046], [0.3475, 0.0174], [0.5275, 0.0352], [0.7075, 0.0557], [0.8875, 0.0772], [1.0675, 0.0985]], "one_layer_as_it_lies_in_the_joint": {"method": "HSE06 plus r²SCAN's spin–orbit shift", "band_gap_eV": 0.56}, "bilayer": {"method": "HSE06 plus r²SCAN's spin–orbit shift; so small a gap may close between the mesh's points", "band_gap_eV": 0.22}}, "structure_before_relaxing": {"lattice_angstrom": [[4.395, 0.0, 0.0], [-2.1975, 3.8062, 0.0], [0.0, 0.0, 32.4]], "symbols": ["Bi", "Te", "Te", "Bi", "Te", "Bi", "Te", "Te", "Bi", "Te"], "positions_angstrom": [[0.0, 0.0, 13.171], [0.0, 2.537, 14.89], [2.197, 1.269, 11.127], [0.0, 2.537, 9.082], [0.0, 0.0, 7.363], [2.197, 1.269, 23.318], [0.0, 0.0, 25.037], [0.0, 2.537, 21.273], [0.0, 0.0, 19.229], [2.197, 1.269, 17.51]], "layer": [0, 0, 0, 0, 0, 1, 1, 1, 1, 1]}, "structure": {"lattice_angstrom": [[4.3818, 0.0, 0.0], [-2.1909, 3.7947, 0.0], [0.0, 0.0, 32.4]], "symbols": ["Bi", "Te", "Te", "Bi", "Te", "Bi", "Te", "Te", "Bi", "Te"], "positions_angstrom": [[0.0, 0.0, 12.993], [0.0, 2.53, 14.712], [2.191, 1.265, 10.945], [0.0, 2.53, 8.894], [0.0, 0.0, 7.184], [2.191, 1.265, 23.519], [0.0, 0.0, 25.228], [0.0, 2.53, 21.468], [0.0, 0.0, 19.42], [2.191, 1.265, 17.701]], "layer": [0, 0, 0, 0, 0, 1, 1, 1, 1, 1]}, "run_times": ["r²SCAN+rVV10 relaxation of the lattice in the DFT code, 2 runs (10 atoms): 77 to 124 s each on 16 vCPUs (Intel Xeon).", "r²SCAN+rVV10 relaxation (10 atoms): 10 s on 16 vCPUs (Intel Xeon).", "r²SCAN+rVV10 relaxation, 2 runs (5 atoms): 74 to 75 s each on 4 vCPUs (Intel Xeon).", "r²SCAN+rVV10 single points, 6 runs (10 atoms): 79 to 291 s each on 16 vCPUs (AMD EPYC, Intel Xeon).", "r²SCAN+rVV10 band edges, 4 runs (5 to 10 atoms): 6 to 16 s each on 16 vCPUs (AMD EPYC, Intel Xeon).", "r²SCAN spin–orbit band edges, 2 runs (5 to 10 atoms): 23 to 55 s each on 16 vCPUs (AMD EPYC).", "HSE06 band edges, 2 runs (5 to 10 atoms): 19 to 54 s each on 16 vCPUs (AMD EPYC)."]}